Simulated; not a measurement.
{"formula": "MgNi14Ir", "space_group": "Amm2", "property": "electric field gradients and quadrupole couplings", "method": {"name": "r²SCAN", "program": "our DFT code", "known_error": "These runs use our DFT code's usual PAW data, as the ground state did."}, "notes": ["The gradients are for atoms at rest. Vzz is the tensor's principal value of largest size. A coupling is the size of eQVzz/h, for the isotope's tabulated quadrupole moment Q (Stone, IAEA, INDC(NDS)-0833, 2021). A site's number counts its element's sites in the structure's order.", "Spin–orbit coupling is left out, which can move the gradients at and beside Ir. In our tests it moved some heavy elements' by next to nothing, and Bi's in Bi₂Se₃ by over half.", "The gradients are those of the magnetic state, whose order, uneven filling of the orbitals or slight distortion can give a site a gradient or an asymmetry that the structure's symmetry forbids. Where it makes a site's atoms differ, the largest is given. An NQR line leaves out the hyperfine field of that order, which would split it.", "The remaining notes are on the crystal's structure and ground state.", "r²SCAN can give a metal moments that are too large, or that the real one lacks, and can choose the wrong order."], "caution": "Some of these results are doubtful; see the notes after them.", "values": {"sites": {"Mg": {"Vzz_1e21_V_per_m2": -1.3, "asymmetry": 0.0, "isotope": "25Mg", "quadrupole_coupling_size_MHz": 6.23, "highest_NQR_line_MHz": 1.87}, "Ni1": {"Vzz_1e21_V_per_m2": -1.67, "asymmetry": 0.25, "isotope": "61Ni", "quadrupole_coupling_size_MHz": 6.53, "highest_NQR_line_MHz": 3.3}, "Ni2": {"Vzz_1e21_V_per_m2": 2.17, "asymmetry": 0.11, "isotope": "61Ni", "quadrupole_coupling_size_MHz": 8.5, "highest_NQR_line_MHz": 4.26}, "Ni3": {"Vzz_1e21_V_per_m2": -1.65, "asymmetry": 0.67, "isotope": "61Ni", "quadrupole_coupling_size_MHz": 6.47, "highest_NQR_line_MHz": 3.47}, "Ni4": {"Vzz_1e21_V_per_m2": 2.0, "asymmetry": 0.81, "isotope": "61Ni", "quadrupole_coupling_size_MHz": 7.83, "highest_NQR_line_MHz": 4.32}, "Ni5": {"Vzz_1e21_V_per_m2": -1.43, "asymmetry": 0.08, "isotope": "61Ni", "quadrupole_coupling_size_MHz": 5.61, "highest_NQR_line_MHz": 2.81}, "Ni6": {"Vzz_1e21_V_per_m2": 0.35, "asymmetry": 0.65, "isotope": "61Ni", "quadrupole_coupling_size_MHz": 1.36, "highest_NQR_line_MHz": 0.725}, "Ni7": {"Vzz_1e21_V_per_m2": -1.85, "asymmetry": 0.19, "isotope": "61Ni", "quadrupole_coupling_size_MHz": 7.26, "highest_NQR_line_MHz": 3.65}, "Ir": {"Vzz_1e21_V_per_m2": 4.01, "asymmetry": 0.82, "Vzz_axis": "along b (towards a neighbouring Mg)", "isotope": "191Ir", "quadrupole_coupling_size_MHz": 79.2, "highest_NQR_line_MHz": 43.8}}}, "structure": {"cell": {"a": 8.175, "b": 5.018, "c": 8.669}, "sites": [["Mg", "2a", 0, 0, 0], ["Ni", "2b", 0.5, 0, 0.1671], ["Ni", "2b", 0.5, 0, 0.666], ["Ni", "4c", 0.251, 0, 0.332], ["Ni", "4c", 0.257, 0, 0.832], ["Ni", "4d", 0, 0.2498, 0.2497], ["Ni", "4e", 0.5, 0.2478, 0.415], ["Ni", "8f", 0.2578, 0.2489, 0.5844], ["Ir", "2a", 0, 0, 0.4998]], "relaxed_in": "r²SCAN", "starting_structure": "a calculated one from the Alexandria database"}, "ground_state": {"method": "r²SCAN", "program": "our DFT code", "energy_above_hull_meV_per_atom": 71, "magnetic_order": "ferromagnetic"}, "notes_on_the_results": {"notes": ["By Löwdin's projections in our DFT code, Ir's d orbitals hold 8.27 electrons, and dxy + dx²−y² − (dxz + dyz)/2 − dz² is −0.25, with z along the axis of Vzz. These counts move charge from anions to cations, so they compare only between sites with like neighbours, and to about 0.03 electron. A positive imbalance makes Vzz more positive, but uneven p orbitals, which aren't counted, often outweigh it.", "The gradient at Ir is less sure than the known error says.", "The gradient at Ni1, Ni2, Ni3, Ni4, Ni5, Ni6 and Ni7 is less sure than the known error says. In our repeats of gradients over 0.3 × 10²¹ V/m² that passed our other checks, our DFT code's and VASP's sizes differed by over a quarter at 17 of 48 sites of Ni, against 4% of the sites of most other elements.", "At Mg, Ni1, Ni2, Ni3, Ni4, Ni5, Ni6 and Ni7, a coarser mesh of k-points may change the gradient by up to a quarter, or by 0.04 × 10²¹ V/m² where it is small.", "Where the asymmetry is near 1, Vzz's sign and axis say little."]}, "run_times": {"this_property": ["Our DFT code, r²SCAN single point with electric field gradients (16 atoms, 1,024 k-points, spin-polarised): 4.5 min on 16 vCPUs (Intel Xeon).", "Our DFT code, r²SCAN single point with electric field gradients on a coarser k-mesh as a check (16 atoms, 480 k-points, spin-polarised): 2.1 min on 16 vCPUs (Intel Xeon).", "Our DFT code, r²SCAN single point (16 atoms, 1,200 k-points, spin-polarised): 13 min on 16 vCPUs (Intel Xeon).", "Together these used 5.3 vCPU-hours."]}}